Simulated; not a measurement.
{"formula": "ZnSO4·7H2O", "space_group": "P2_12_12_1", "property": "relaxed structure and ground state", "method": {"name": "revPBE+D3", "program": "dft", "in_general": "The crystal is relaxed with density functional theory in a plane-wave PAW code, using revPBE+D3, with spin. That is revPBE, a GGA functional, with the D3(BJ) correction for dispersion forces. DFT starts from a learned potential's guess (PET-MAD or PET-OMat) where that lies near the starting structure, and from the starting structure too where the guess goes far. A few collinear magnetic orders are tried wherever a moment survives, and the relaxation keeps the starting symmetry unless such an order lowers it. All this is at 0 K, for perfectly ordered crystals, without zero-point energy, spin–orbit coupling or a Hubbard U."}, "structure": {"cell": {"a": 6.712, "b": 11.867, "c": 12.082}, "sites": [["Zn", "4a", 0.0405, 0.0822, 0.3947], ["H", "4a", -0.0147, 0.516, 0.3676], ["H", "4a", 0.0176, 0.8965, 0.5262], ["H", "4a", 0.0241, 0.6381, 0.8864], ["H", "4a", 0.0511, 0.5665, 0.482], ["H", "4a", 0.1024, 0.2682, 0.2768], ["H", "4a", 0.1317, 0.766, 0.1993], ["H", "4a", 0.0891, 0.9058, -0.0052], ["H", "4a", 0.2241, 0.5837, 0.9372], ["H", "4a", 0.1613, 0.7804, 0.963], ["H", "4a", 0.1976, 0.8787, 0.4447], ["H", "4a", 0.1857, 0.4206, 0.7251], ["H", "4a", 0.1975, 0.9201, 0.7215], ["H", "4a", 0.2403, 0.5437, 0.6812], ["H", "4a", 0.2561, 0.9529, 0.2452], ["S", "4a", 0.0022, 0.2219, 0.8245], ["O", "4a", -0.0002, 0.2452, 0.331], ["O", "4a", 0.0162, 0.3487, 0.8255], ["O", "4a", 0.0652, 0.4996, 0.4345], ["O", "4a", 0.072, 0.1757, 0.9322], ["O", "4a", 0.0666, 0.9169, 0.4523], ["O", "4a", 0.1073, 0.6326, 0.9535], ["O", "4a", 0.1326, 0.1773, 0.7313], ["O", "4a", 0.2076, 0.6862, 0.6963], ["O", "4a", 0.1915, 0.0281, 0.2409], ["O", "4a", 0.184, 0.8613, 0.9496], ["O", "4a", 0.2425, 0.538, 0.167]], "relaxed_in": "revPBE+D3", "starting_structure": "a measured one from the Crystallography Open Database", "before_relaxation": {"space_group": "P2_12_12_1", "cell": {"a": 6.772, "b": 11.728, "c": 11.973}, "sites": [["Zn", "4a", 0.0399, 0.0777, 0.3939], ["H", "4a", 0.015, 0.518, 0.374], ["H", "4a", 0.026, 0.885, 0.496], ["H", "4a", 0.038, 0.631, 0.903], ["H", "4a", 0.06, 0.568, 0.475], ["H", "4a", 0.085, 0.254, 0.271], ["H", "4a", 0.092, 0.754, 0.193], ["H", "4a", 0.122, 0.904, 0.005], ["H", "4a", 0.176, 0.585, 0.945], ["H", "4a", 0.186, 0.81, 0.965], ["H", "4a", 0.197, 0.871, 0.432], ["H", "4a", 0.21, 0.436, 0.714], ["H", "4a", 0.216, 0.912, 0.724], ["H", "4a", 0.238, 0.542, 0.695], ["H", "4a", 0.246, 0.964, 0.25], ["S", "4a", 0.0092, 0.2266, 0.817], ["O", "4a", 0.0047, 0.2392, 0.3293], ["O", "4a", 0.0171, 0.3511, 0.814], ["O", "4a", 0.0657, 0.5097, 0.4376], ["O", "4a", 0.0737, 0.1851, 0.9247], ["O", "4a", 0.0737, 0.9147, 0.4512], ["O", "4a", 0.1091, 0.627, 0.96], ["O", "4a", 0.1369, 0.1803, 0.7287], ["O", "4a", 0.1924, 0.6886, 0.7047], ["O", "4a", 0.1939, 0.0288, 0.2485], ["O", "4a", 0.2032, 0.8642, 0.964], ["O", "4a", 0.2269, 0.5318, 0.1726]]}}, "values": {"volume_Å3_per_atom": 8.91, "density_g_per_cm3": 1.98, "formation_energy_eV_per_atom": -1.079, "band_gap_eV": 5.12, "least_direct_gap_eV": 5.12, "magnetic_order": "none"}, "measured": ["The calculation began from the structure of COD 9017540 (Anderson et al., Mineralogical Magazine, 2005)."], "notes_on_the_results": {"notes": ["Relaxed ZnSO₄·7H₂O: space group P2_12_12_1, 108 atoms in the primitive cell, 8.91 Å³ per atom, 1.98 g/cm³", "Neighbours: Zn has 6 O at 2.08 to 2.21 Å [ZnO₆ octahedron, angles 86 to 97°]. H1, H2, H3, H4, H6, H9, H11 and H12 have 1 O at 0.98 to 0.99 Å, and face 1 O at 1.76 to 1.89 Å (O–H···O 159 to 172°). H5, H7, H8, H10, H13 and H14 have 1 O at 0.99 to 1.00 Å, and face 1 O at 1.68 to 1.74 Å (O–H···O 170 to 176°). S has 4 O (2 at 1.49, 1 at 1.51 and 1 at 1.52 Å). O1, O5, O6, O9, O10 and O11 have 2 H at 0.98 to 1.00 Å (104 to 109° apart) and 1 Zn at 2.08 to 2.21 Å. O2, O4, O7 and O8 have 1 S at 1.49 to 1.52 Å. O3 has 2 H at 0.98 and 0.99 Å (105° apart).", "The strongest bonds, judged by their lengths, form separate ZnO₆H₁₂, SO₄ and H₂O groups, and the shortest contact between those is H–O at 1.68 Å. Between atoms other than H it is O–O at 2.67 Å.", "DFT ends in this structure both from the starting structure and from a learned potential's guess.", "Formation energy: −1.079 eV per atom, from hcp Zn (space group P6_3/mmc), H₂ molecules, orthorhombic S₈ (space group Fddd) and O₂ molecules.", "Magnetism: no moments survive from a start with parallel spins.", "Band gap (revPBE+D3): 5.12 eV, direct, at Γ."]}, "run_times": {"this_calculation": ["The learned potential PET-MAD, first guess at the structure, which DFT may not use (108 atoms): 69 s on 4 vCPUs (Intel Xeon).", "revPBE+D3 single point, 2 runs (108 atoms, 12 k-points, spin-polarised): 27 s each on 16 vCPUs (Intel Xeon).", "revPBE+D3 relaxation, 3 runs (108 atoms): from 29 s (54 k-points, 2 steps) to 60 s (12 k-points, 8 steps) on 16 vCPUs, summing to 2.0 min.", "revPBE+D3 single point with band energies, 2 runs (108 atoms, 12 k-points): 18 s (bands at 4 k-points) and 55 s (bands at 46 k-points) on 16 vCPUs (Intel Xeon).", "s-dftd3, D3 dispersion energies at several volumes (108 atoms): 2 s on 4 vCPUs (Intel Xeon).", "Together these used 71 vCPU-minutes."]}}